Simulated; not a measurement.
{"property": "capture of carriers at a defect's level", "host": "4H-SiC", "formula": "SiC", "space_group": "P6_3mc", "defect": "Al on a site of C", "symbol": "Al_C", "level": "(+4/+3)", "lies_on": "the quasi-cubic site of C", "series": ["Capture at the levels of Al_C in 4H-SiC", "Capture at the (+4/+3) level of Al_C in 4H-SiC, alone and with a neighbouring defect", "Capture at the (+4/+3) level of defects on a site of C in 4H-SiC", "Capture at the (+4/+3) level of Al on a group-IV site, in several hosts"], "method": "Every value is calculated by DFT, and not measured, in our plane-wave PAW DFT code. Each is under its method's name: the screened hybrid HSE06; DD-r²SCAN, which is r²SCAN with a share of 1/ε∞ = 0.151 of unscreened exact exchange; the middle-range hybrid HISS; or plain r²SCAN, whose gap is too narrow. The cell has 160 sites, on r²SCAN's lattice, with a shifted 2×2×2 k-mesh and smooth cutoffs centred on 390 eV (HSE06, DD-r²SCAN, HISS and r²SCAN). Each charge's start came from a search of many sites, shapes and spins in r²SCAN and HSE06. HSE06 relaxed those starts. To find two states that a downhill path joins, one charge's structure is then given the other charge and relaxed. Each method relaxed both states at those spins, and followed each along the line through the minima, with closed shells kept unpolarised. Lower electronic states were searched for at both minima's structures, and not at the other points. The points take a looser SCF tolerance than the default, which moved a test's energy by under 0.2 meV. Where the carrier leaves its orbital on the defect, the difference of the two curves is extended as a straight line. Levels have Kumagai and Oba's correction (Phys. Rev. B 89, 195205), and count from that method's own band edges. The ions beyond the cell are added, as a second vibration that a point charge displaces, to the relaxation energies, Huang–Rhys factors, light, barriers and cross-sections. Cross-sections follow Alkauskas, Yan and Van de Walle (Phys. Rev. B 90, 075202), on each method's anharmonic curves. All take HSE06's electron–phonon coupling with the bands within 26 meV of the edge, uncorrected for the cell's charge, and a point charge's Sommerfeld factor at HSE06's harmonic mean mass. That analysis is by our own code. There is no spin–orbit coupling, dispersion term, vibrational entropy or narrowing of the gap by vibrations.", "lab_check": {"result": "This kind missed most of the marks that were set before it was compared with measurements. Only its levels passed. The figures are HSE06's, mostly for Si, Ge and GaN, and no gate oxide or silicon nitride was checked.", "levels": "Passed in HSE06 and DD-r²SCAN, and missed in the other two. 55 of 57 were found, and missed by 0.13 eV on average (10% of the gap), and by up to 0.67. DD-r²SCAN's missed by 0.13, HISS's by 0.18 and r²SCAN's by 0.28. Differences within a host missed by 0.14 eV, which is 90% of their mean size, though those over 0.2 eV had the right sign in 93% of pairs. The only three in oxides (Ga₂O₃ and ZnO) were all about 0.4 eV too shallow (34 to 71% of their depth). HSE06's gaps of GaN and AlN are 8% too narrow, and the other hybrids' 5 to 16% too wide. Oxides' gaps may be further off.", "relaxation_energies": "Missed. 20 were too large by 0.17 eV on average (53% of the measured mean), as an offset and not a factor, and the other hybrids' were larger still. In GaN about 0.07 eV of that comes from how the measured ones are defined. Changes within a host were good to 28%, and those over 0.1 eV had the right sign in 96% of pairs. Ten phonon energies were 37% too low, largely as they leave out the ions beyond the cell.", "light": "Missed. All 16 energies were too low, by 0.45 eV on average (17%; DD-r²SCAN's missed by 12% and HISS's by 11%) and by up to 1.3 in ZnO, though changes over 0.2 eV within a host all had the right sign. Ten widths in GaN were within 11% on average, but their order was unreliable.", "cross_sections": "Missed badly. 30 of 44 got a value. The 16 that release under three times their relaxation energy were off by a median factor of 10, and by up to 10⁵. The other 14 were off by a median factor of about 6,000, and by up to 10¹⁰ or more, nearly all too low, as were all 7 at attractive centres.", "barriers": "Missed. The cross-sections' own had a value for only 11, which missed by 0.02 eV on average, or as much as their size. Of the 16 classical barriers on the curves, 8 were under 0.1 eV, and the rest were 0.12 to 2.3 eV. So a high barrier or a small cross-section here doesn't show that the real capture is slow."}, "known_error": "A random sample, of 69 levels of 25 defects, was repeated in HSE06 in a cell about twice as large, at one k-point. In gaps over 2 eV the levels moved by 0.3% of the gap on average, the relaxation energies by 1.5% of their mean and the barriers by 5% of theirs. In narrower gaps those were 1.3%, 7% and 27%, the last mostly in a few cases. Cross-sections typically moved under twofold, but at worst by over 10⁵ (in Ge). By the later, fuller set of those repeats, about one in nine distances between the minima, and one in seven Huang–Rhys factors, moved by 10% or more. Searching 26 crossings in all coordinates changed their barriers by about 20% of their mean, and lowered 5 by over 0.1 eV. In a small cell, VASP's HSE06 repeated 172 sums of the two relaxation energies to 0.3% of their mean in the wider gaps, and to 0.5% in the narrower. In one more it ended in another electronic state, and was 55% higher. A barrier that rests on an extended curve is rough. Searching 47 defects again, with three times the random moves, found a state that was over 0.1 eV lower at 5 of their 154 stable charges (3%), all in oxides.", "definitions": "Q is the mass-weighted distance along the straight line from the higher charge's minimum (x = 0) to the lower's (x = 1). A charge's relaxation energy is its energy at the other's structure above its own minimum. Its phonon energy is from the cell's curvature along Q about that minimum, and its Huang–Rhys factor counts the phonons in its relaxation. A barrier on the curves is the least classical energy at which the two states meet, with the carrier at its band's edge. Tunnelling or a crossing off the line can make a real activation energy far lower, and a repulsive centre's field adds to it. Marcus's is (released − λ)²/4λ, for the mean relaxation energy λ, where the two are within twofold. A capture is inverted if it releases more than the final charge's relaxation energy. Light's energies are vertical ones, between the level and that band's edge. They're given where they lie in the gap and both charges keep the carrier on the defect, and don't show that it glows. A width is at half height, for a Gaussian. It takes one vibration along the line for all those in the cell, and so is narrower than they would give wherever soft and stiff ones both take part. A cross-section is for direct capture by many phonons alone, into one final structure, and is the coefficient over √(3kT/m), with the density-of-states mass. It leaves out capture through excited or hydrogen-like states, other vibrations, Auger capture and light, so a real one can be far larger. The carrier is taken to be in its band, though many oxides trap holes by themselves. A host's atom between the sites, with an empty site beside it, has sometimes just swung aside by about 1 Å, with its bonds whole. A small v is a vacancy.", "notes_with_values_in_HSE06_unless_they_name_another_method": ["Some of these results are doubtful; see the notes after them."], "band_gap_eV": {"HSE06": 3.14, "DD-r²SCAN": 3.5, "HISS": 3.68, "r²SCAN": 2.61}, "level_above_valence_band_eV": {"HSE06": 0.37, "DD-r²SCAN": 0.48, "HISS": 0.69, "r²SCAN": -0.06}, "distance_between_the_minima_u½Å": {"HSE06": 6.9, "DD-r²SCAN": 7.03, "HISS": 7.08, "r²SCAN": 6.95}, "longest_move_of_an_atom_Å": {"HSE06": 1.25, "DD-r²SCAN": 1.27, "HISS": 1.29, "r²SCAN": 1.25}, "part_of_each_relaxation_energy_from_ions_beyond_the_cell_eV": 0.09, "states": [{"charge": 4, "net_spin_μB": 1, "structure_in_HSE06": "One Al lies between the sites, with 3 C at 1.99 to 2.14 Å and 5 Si at 2.30 to 2.59 Å. A 4-fold site of C is empty, 1.38 Å from the Al. Of the host's other atoms, these have drawn together: Si–Si from 3.08 to 2.54 Å, Si–Si from 3.08 to 2.54 Å and Si–C from 3.15 to 2.15 Å.", "relaxation_energy_eV": {"HSE06": 0.82, "DD-r²SCAN": 0.84, "HISS": 1.04, "r²SCAN": 0.64}, "phonon_energy_meV": {"HSE06": 32, "DD-r²SCAN": 33, "HISS": 34, "r²SCAN": 32}, "Huang_Rhys_factor": {"HSE06": 23.0, "DD-r²SCAN": 23.0, "HISS": 29.0, "r²SCAN": 18.0}}, {"charge": 3, "net_spin_μB": 2, "structure_in_HSE06": "One Si lies between the sites, with 4 C at 1.84 to 1.94 Å, 1 Al at 2.33 Å and 3 Si at 2.44 Å. One Al lies 0.64 Å from a 4-fold site of C, with 4 Si at 2.33 to 2.41 Å and 3 C at 2.58 to 2.59 Å. A 4-fold site of Si is empty, 1.09 Å from the Si and 1.25 Å from the Al. Those two atoms are 2.33 Å apart.", "relaxation_energy_eV": {"HSE06": 1.06, "DD-r²SCAN": 1.05, "HISS": 1.1, "r²SCAN": 1.04}, "phonon_energy_meV": {"HSE06": 32, "DD-r²SCAN": 33, "HISS": 33, "r²SCAN": 32}, "Huang_Rhys_factor": {"HSE06": 31.0, "DD-r²SCAN": 30.0, "HISS": 31.0, "r²SCAN": 30.0}}], "electron_capture": {"reaction": "Al_C(+4) + e⁻ → Al_C(+3)", "centre": "attractive", "energy_released_eV": {"HSE06": 2.77, "DD-r²SCAN": 3.03, "HISS": 2.99, "r²SCAN": 2.67}, "barrier_on_the_curves_eV": {"HSE06": "over 2.5", "DD-r²SCAN": "over 2.5", "HISS": "over 2.5", "r²SCAN": "over 2.5"}, "Marcus's_barrier_eV": {"HSE06": 0.9, "DD-r²SCAN": 1.15, "HISS": 0.87, "r²SCAN": 1.0}, "emitted_light_eV": {"HSE06": 1.71, "DD-r²SCAN": 1.98, "HISS": 1.9, "r²SCAN": 1.63}, "its_width_at_0_K_eV": {"HSE06": 0.26, "DD-r²SCAN": 0.26, "HISS": 0.26, "r²SCAN": 0.26}, "doubts_on_the_cross_section": "An attractive centre often captures much faster through its hydrogen-like states.", "direct_multiphonon_cross_section_at_300_K_cm²": {"HSE06": "under 1e-24", "DD-r²SCAN": "under 1e-24", "HISS": "under 1e-24", "r²SCAN": "under 1e-24"}, "in_HSE06": {"coupling_eV_per_u½Å": 0.013, "coupling_taken_at": "Al_C(+3)", "Sommerfeld_factor_at_300_K": 38.0}}, "hole_capture": {"reaction": "Al_C(+3) + h⁺ → Al_C(+4)", "centre": "repulsive", "energy_released_eV": {"HSE06": 0.37, "DD-r²SCAN": 0.48, "HISS": 0.69, "r²SCAN": -0.06}, "Marcus's_barrier_eV": {"HSE06": 0.09, "DD-r²SCAN": 0.06, "HISS": 0.03, "r²SCAN": 0.24}, "absorbed_light_that_frees_the_carrier_eV": {"HSE06": 1.43, "DD-r²SCAN": 1.52, "HISS": 1.78, "r²SCAN": 0.98}, "doubts_on_the_cross_section": "A point charge overstates the repulsion of so heavy or weakly screened a carrier.", "direct_multiphonon_cross_section_at_300_K_cm²": {"HSE06": "under 1e-24", "DD-r²SCAN": 1.1e-23, "HISS": 4.1e-23, "r²SCAN": "under 1e-24"}, "in_HSE06": {"coupling_eV_per_u½Å": 0.009, "coupling_taken_at": "Al_C(+4)", "Sommerfeld_factor_at_300_K": 2.9e-07}}, "agreement_between_methods": {"the_level_lies": {"in the gap's lower half": "HSE06, DD-r²SCAN and HISS", "outside the gap": "r²SCAN"}, "the_lower_barrier_on_the_curves_is": {"the hole's": "HSE06, DD-r²SCAN, HISS and r²SCAN"}, "the_electron's_capture_is": {"inverted": "HSE06, DD-r²SCAN, HISS and r²SCAN"}, "the_hole's_capture_is": {"not inverted": "HSE06, DD-r²SCAN, HISS and r²SCAN"}, "range_of_λ_among_the_hybrids_as_percent_of_its_mean": 13}, "atoms_in_HSE06": {"orbital_that_takes_the_carrier": "By Löwdin's projections at x = 0.5 and one k-point, which can make like atoms differ, it has 31% on Si1 (mostly p) and 17% on Al1 (mostly p), and 5% on the half of the atoms that is furthest from the defect.", "bonds_and_near_distances_that_change_most_Å_from_+4_to_+3": ["C2–Al1 2.124 → 3.190", "C3–Al1 2.137 → 3.190", "Si1–Al1 3.436 → 2.407", "Si6–Al1 2.593 → 3.349", "Si5–Al1 2.592 → 3.345", "C1–Al1 1.989 → 2.576"], "columns": "atom | place at x = 0, in Å from the defect's middle | move to x = 1, in Å | moments at x = 0 and 1, in μB | Bader charges likewise", "nearest_atoms": ["Al1 | 0.00 0.63 -0.28 | 0.01 -1.24 -0.07 | 0.14 0.39 | 2.10 1.90", "C1 | 0.00 1.15 -2.20 | 0.00 0.01 -0.01 | 0.00 0.01 | -3.02 -2.88", "Si1 | 0.00 -2.57 0.98 | 0.00 -0.05 0.00 | 0.00 0.23 | 2.58 1.91", "C2 | 1.52 2.01 0.26 | 0.04 0.09 0.02 | 0.05 0.06 | -2.89 -2.83", "C3 | -1.52 2.02 0.27 | -0.03 0.07 0.02 | 0.05 0.07 | -2.89 -2.83", "Si2 | 1.83 0.26 1.06 | -0.09 0.13 -0.08 | 0.20 0.23 | 1.91 1.91", "Si3 | -1.83 0.27 1.05 | 0.10 0.11 -0.08 | 0.20 0.23 | 1.90 1.91", "Si4 | 0.00 -0.72 -2.46 | 0.00 0.10 -0.22 | 0.00 0.01 | 2.81 2.81", "Si5 | 1.63 2.09 -1.67 | -0.06 -0.03 0.07 | 0.01 0.01 | 2.86 2.88", "Si6 | -1.63 2.09 -1.67 | 0.06 -0.03 0.07 | 0.01 0.01 | 2.86 2.88", "C4 | -1.54 -3.25 0.27 | -0.03 -0.08 0.01 | 0.00 0.06 | -2.82 -2.83", "C5 | 1.55 -3.26 0.27 | 0.02 -0.06 0.01 | 0.00 0.07 | -2.82 -2.83"]}, "curves_in_HSE06": {"columns": "x | Q in u½Å | the cell's energy in eV above its own minimum, of Al_C(+4) | of Al_C(+3). Brackets mark a point that the curve leaves out, as one charge's electrons are changing their state there or before it, and a dash one that wasn't obtained.", "points": ["-0.50 | -3.44 | 2.625 | 3.989", "-0.39 | -2.68 | 1.431 | 2.709", "-0.28 | -1.90 | 0.633 | 1.825", "-0.18 | -1.25 | 0.242 | 1.363", "0.00 | 0.00 | 0.000 | 0.971", "0.10 | 0.69 | 0.047 | 0.905", "0.20 | 1.38 | 0.156 | 0.870", "0.30 | 2.07 | 0.283 | 0.831", "0.40 | 2.76 | 0.399 | 0.765", "0.50 | 3.45 | 0.487 | 0.659", "0.60 | 4.14 | 0.543 | 0.514", "0.70 | 4.83 | 0.573 | 0.345", "0.80 | 5.52 | 0.596 | 0.180", "0.90 | 6.21 | 0.637 | 0.052", "1.00 | 6.90 | 0.727 | 0.000", "1.17 | 8.07 | (0.764) | 0.204", "1.28 | 8.86 | – | 0.632", "1.41 | 9.70 | – | 1.427", "1.53 | 10.55 | – | 2.621"]}, "host_crystal": {"primitive_cell_Å": ["3.0779 0.0000 0.0000", "-1.5390 2.6655 0.0000", "0.0000 0.0000 10.0772"], "supercell_matrix": [[0, 4, 0], [2, -1, -1], [-5, -2, 0]], "nearest_image_Å": 12.3, "means_over_directions_in_r²SCAN": {"optical_permittivity": 6.64, "static_permittivity": 10.0, "mean_longitudinal_optical_phonon_meV": 121}, "masses_of_one_band_and_valley_in_HSE06": {"electron": {"density_of_states": 0.35, "harmonic_mean": 0.34}, "hole": {"density_of_states": 1.6, "harmonic_mean": 0.68}}}, "notes_on_the_results": {"notes_with_values_in_HSE06_unless_they_name_another_method": ["In Al_C(+4), Al has left its site.", "In the search for starts Al_C(+3) had another spin within 0.1 eV, so its spin is undecided.", "At the other charge's structure Al_C(+3) has a lower electronic state than the one whose values are given: by 0.32 eV in r²SCAN (net spin 0 μB).", "In HSE06, DD-r²SCAN, HISS and r²SCAN the bound on the electron's barrier holds only on this straight line. Two parabolas with the mean relaxation energy would cross at under half that height, so a bent path may be far lower.", "In HSE06, DD-r²SCAN, HISS and r²SCAN an atom moves by over 0.6 Å, so one straight vibration describes the change only roughly.", "In HISS the charge correction of Al_C(+4) is large or fits poorly, so the level is less sure.", "In r²SCAN the level lies outside the gap, so one of the two charges would give up its carrier to a band.", "In r²SCAN the carrier changes its orbital on the defect between the minima. The curves keep to one orbital, so barriers beyond that change are less sure."]}, "run_times": ["HSE06 relaxation and search for lower electronic states in our DFT code, 3 runs (160 atoms): 22 to 33 s each on one H100.", "HSE06 in our DFT code: both charges' relaxations, the points of both curves, and the searches for lower electronic states (160 atoms): 247 s on one H100.", "HSE06 relaxation of the perfect supercell, and band edges in the primitive cell, in our DFT code (160 atoms): 12 s on one H200.", "HSE06 electron–phonon couplings with the band edges in our DFT code (160 atoms): 122 s on one H100.", "DD-r²SCAN in our DFT code: both charges' relaxations, the points of both curves, and the searches for lower electronic states (160 atoms): 323 s on one H100.", "DD-r²SCAN relaxation of the perfect supercell, and band edges in the primitive cell, in our DFT code (160 atoms): 15 s on one H100.", "HISS in our DFT code: both charges' relaxations, the points of both curves, and the searches for lower electronic states (160 atoms): 299 s on one H100.", "HISS relaxation of the perfect supercell, and band edges in the primitive cell, in our DFT code (160 atoms): 33 s on one H200.", "r²SCAN in our DFT code: both charges' relaxations, the points of both curves, and the searches for lower electronic states (160 atoms): 3,021 s on 32 vCPUs (Intel Xeon).", "r²SCAN relaxation of the perfect supercell, and band edges in the primitive cell, in our DFT code (160 atoms): 17 s on 32 vCPUs (AMD EPYC)."]}